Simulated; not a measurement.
{"formula": "YNiSb2", "space_group": "P4/nmm", "property": "plasma frequency and Fermi velocity", "method": {"name": "r²SCAN", "program": "The DFT code and BoltzTraP2 26.3.1", "known_error": "In our tests on 28 metals, its plasma frequencies missed the measured ones by 13% in the median and were mostly too high, most of all in the magnets Fe and FeSn, at 1.7 and 2.6 times the measured."}, "notes": ["BoltzTraP2 interpolated the bands from 13860 irreducible k-points. The sums over the Fermi surface are at 300 K, without spin–orbit coupling. The plasma frequency is Drude's, unscreened. All electrons are taken to have one mean free path λ, which isn't calculated. Correlations that make electrons heavier are left out."], "structure": {"origin_choice": 2, "cell": {"a": 4.339, "c": 9.461}, "sites": [["Y", "2c", 0.25, 0.25, 0.2395], ["Ni", "2a", 0.75, 0.25, 0], ["Sb", "2b", 0.75, 0.25, 0.5], ["Sb", "2c", 0.25, 0.25, 0.8631]], "relaxed_in": "r²SCAN", "starting_structure": "a calculated one from the Alexandria database"}, "values": {"plasma_frequency_eV": 4.19, "rms_fermi_velocity_1e5_m_per_s": 5.32, "resistivity_times_mean_free_path_1e-16_ohm_m2": 16.7, "lowest_plasma_frequency_eV": 2.49, "highest_plasma_frequency_eV": 4.82, "resistivity_times_mean_free_path_along_best_axis_1e-16_ohm_m2": 13.0, "resistivity_times_mean_free_path_along_worst_axis_1e-16_ohm_m2": 39.3}, "ground_state": {"method": "r²SCAN", "program": "dft", "energy_above_hull_meV_per_atom": 73, "magnetic_order": "none"}, "notes_on_the_results": {"notes": ["The plasma frequency is 4.82 eV in the ab plane and 2.49 along c, with a root mean square of 4.19. On their own k-mesh, these sums have 0.53 states per eV and atom at the Fermi level.", "The resistivity times λ is 13.0 × 10⁻¹⁶ Ω m² in the ab plane and 39.3 along c, with a harmonic mean of 16.7."]}, "run_times": {"this_property": ["r²SCAN single point with band energies, 2 runs (8 atoms, 294 k-points): 18 s (bands at 56 k-points) and 22 s (bands at 126 k-points) on 4 vCPUs (Intel Xeon).", "r²SCAN single point with band energies, 21 runs (8 atoms, 294 k-points): from 9 s (bands at 320 k-points) to 39 s (bands at 1,733 k-points) on 16 vCPUs (AMD EPYC), summing to 7.9 min.", "BoltzTraP2, band interpolation and Boltzmann transport, 5 runs (8 atoms, 6 bands): from 5 s (56 irreducible k-points) to 24 s (1,903 irreducible k-points) on 4 vCPUs (AMD EPYC), summing to 46 s.", "BoltzTraP2, band interpolation and Boltzmann transport, 2 runs (8 atoms, 6 bands): 2.1 min (5,060 irreducible k-points) and 15 min (13,860 irreducible k-points) on 32 vCPUs (AMD EPYC).", "Together these used 11 vCPU-hours."]}}